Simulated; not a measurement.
{"formula": "CsAgThS3", "space_group": "Cmcm", "property": "effective masses", "method": {"name": "r²SCAN+rVV10 without spin–orbit coupling or phonons, as the bare bands' conductivity masses, averaged over each edge's carriers at 300 K", "program": "The DFT code and BoltzTraP2 26.3.1", "known_error": "We have no test on the bands of thorium, whose masses depend strongly on the functional."}, "notes": ["A carrier's mass is the harmonic mean over directions.", "The distance to the next band is the least at one k-point, among the states within 0.1 eV of the edge.", "In reality an actinide's 5f bands are much changed by spin–orbit coupling and by correlation, which are left out, so the figures for any edge that is made of them are only a rough guide.", "Coordinates of k are in the reciprocal axes of the conventional cell.", "The remaining notes are on the crystal's structure and ground state.", "r²SCAN+rVV10 puts Cu's and Ag's filled d levels too high, so such a compound's gap is typically 0.6 to 1.1 eV too narrow, and can close."], "values": {"electron_mass_mₑ": 1.4, "electron_masses_by_direction_mₑ": {"along a": 0.74, "along b": 2.0, "along c": 3.1}, "electron_density_of_states_mass_mₑ": 1.7, "effective_density_of_conduction_states_at_300_K_per_cm3": 5.3e+19, "conduction_bottom_at": "zone-boundary point k = (0, 1, 0)", "distance_to_the_next_conduction_band_eV": 0.0, "hole_mass_mₑ": 1.5, "hole_masses_by_direction_mₑ": {"along a": 0.99, "along c": 1.4, "along b": 3.0}, "hole_density_of_states_mass_mₑ": 2.6, "effective_density_of_valence_states_at_300_K_per_cm3": 1e+20, "valence_top_at": "near k = (0, 1, 0.33)", "distance_to_the_next_valence_band_eV": 0.0}, "structure": {"cell": {"a": 4.207, "b": 15.063, "c": 10.738}, "sites": [["Cs", "4c", 0, 0.259, 0.25], ["Ag", "4c", 0, 0.5426, 0.25], ["Th", "4a", 0, 0, 0], ["S", "4c", 0, 0.9435, 0.25], ["S", "8f", 0, 0.3801, 0.5433]], "relaxed_in": "r²SCAN+rVV10", "starting_structure": "a calculated one from the Open Quantum Materials Database"}, "ground_state": {"method": "r²SCAN+rVV10", "program": "dft", "energy_above_hull_meV_per_atom": 0, "magnetic_order": "none"}, "run_times": {"this_property": ["r²SCAN+rVV10 single point with band energies, 6 runs (12 atoms, 48 k-points): from 12 s (bands at 203 k-points) to 33 s (bands at 255 k-points) on 16 vCPUs, summing to 1.9 min.", "r²SCAN+rVV10 single point with band energies (12 atoms, 48 k-points, bands at 1 k-point): 15 s on 4 vCPUs (Intel Xeon).", "BoltzTraP2, band interpolation and Boltzmann transport (12 atoms, 7 bands, 681 irreducible k-points): 14 s on 4 vCPUs (Intel Xeon).", "Together these used 32 vCPU-minutes."]}}